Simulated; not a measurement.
{"series": "Capture at the (+1/0) level of Y_Hf in Hf₀.₅Zr₀.₅O₂ in hafnia's polar orthorhombic form, with Hf and Zr in alternate (001) planes, alone and with a neighbouring defect", "what_changes": "the neighbour", "about": "These values are gathered from the members' own records, and the series may have further members that aren't given here. A pair of members is compared in the methods that have both. The methods disagree on it if two put it in opposite orders, each by more than any stated margin, and it's otherwise too close to tell if one is within that margin. Signs are counted likewise. A percentage is null where the mean size is within the margin. Agreement between methods doesn't show that they're right.", "quantities": [{"quantity": "the level above the valence band, in eV", "methods_and_checks": ["DFT, in supercells of 120 to 224 sites, with the screened hybrid HSE06, r²SCAN with 1/ε∞ of exact exchange (DD-r²SCAN), the middle-range hybrid HISS and plain r²SCAN. Each has its own band edges and its own curves, along the line between the two charges' minima. A small v is a vacancy. HSE06's levels passed their lab check, missing 55 measured ones, mostly in Si, Ge and GaN, by 0.13 eV on average (10% of the gap), while HISS's and r²SCAN's failed it. HSE06's differences within a host missed by 0.14 eV, nearly their own mean size, its only three in oxides were about 0.4 eV too shallow, and no gate oxide or silicon nitride was checked."], "members": [{"member": "Y_Hf", "note": "Its own record has further notes. It's outside the gap in r²SCAN. The search for starts, in HSE06 or r²SCAN, met a state well under its own lowest Y_Hf(+1), at this charge or another, in which the host had rearranged further or another defect had formed. That state wasn't taken as a start. The search for starts, in HSE06 or r²SCAN, met a state well under its own lowest Y_Hf(0), at this charge or another, in which the host had rearranged further or another defect had formed. That state wasn't taken as a start.", "HSE06": 0.54, "HISS": 0.96, "r²SCAN": -0.05}, {"member": "Y_Hf–v_O", "note": "It lies on site 2 of O's 4 kinds (2 Hf and 1 Zr at a mean 2.11 Å in the crystal).", "HSE06": 3.89, "DD-r²SCAN": 4.21, "HISS": 4.51, "r²SCAN": 3.06}, {"member": "Y_Hf–H_i", "note": "Its own record has further notes. It's outside the gap in r²SCAN.", "HSE06": 0.45, "DD-r²SCAN": 0.81, "HISS": 0.92, "r²SCAN": -0.16}, {"member": "C_O–Y_Hf", "note": "It lies on site 1 of O's 4 kinds (1 Hf and 2 Zr at a mean 2.11 Å in the crystal). 0 is never the stable charge. Its own record has further notes. In C_O–Y_Hf(+1), C has left its site.", "HSE06": 3.32, "DD-r²SCAN": 3.52, "HISS": 3.87, "r²SCAN": 2.39}, {"member": "N_O–Y_Hf", "note": "It lies on site 1 of O's 4 kinds (1 Hf and 2 Zr at a mean 2.11 Å in the crystal).", "DD-r²SCAN": 2.34, "HISS": 2.56, "r²SCAN": 1.17}, {"member": "F_O–Y_Hf", "note": "It lies on site 2 of O's 4 kinds (2 Hf and 1 Zr at a mean 2.11 Å in the crystal). Its own record has further notes. It's outside the gap in r²SCAN. The search for starts, in HSE06 or r²SCAN, met a state well under its own lowest F_O–Y_Hf(+1), at this charge or another, in which the host had rearranged further or another defect had formed. That state wasn't taken as a start.", "HSE06": 0.44, "DD-r²SCAN": 0.81, "r²SCAN": -0.16}, {"member": "Mg_Hf–Y_Hf", "note": "Its own record has further notes. It's outside the gap in r²SCAN. The search for starts, in HSE06 or r²SCAN, met a state well under its own lowest Mg_Hf–Y_Hf(+1), at this charge or another, in which the host had rearranged further or another defect had formed. That state wasn't taken as a start. The search for starts, in HSE06 or r²SCAN, met a state well under its own lowest Mg_Hf–Y_Hf(0), at this charge or another, in which the host had rearranged further or another defect had formed. That state wasn't taken as a start.", "HSE06": 0.66, "DD-r²SCAN": 0.95, "HISS": 1.09}, {"member": "Al_Zr–Y_Hf", "note": "Its own record has further notes. It's outside the gap in r²SCAN. The search for starts, in HSE06 or r²SCAN, met a state well under its own lowest Al_Zr–Y_Hf(+1), at this charge or another, in which the host had rearranged further or another defect had formed. That state wasn't taken as a start.", "HSE06": 0.55, "DD-r²SCAN": 0.93, "HISS": 1.01, "r²SCAN": -0.02}, {"member": "Ti_Hf–Y_Hf", "note": "Its own record has further notes. It's outside the gap in r²SCAN. The search for starts, in HSE06 or r²SCAN, met a state well under its own lowest Ti_Hf–Y_Hf(+1), at this charge or another, in which the host had rearranged further or another defect had formed. That state wasn't taken as a start. The search for starts, in HSE06 or r²SCAN, met a state well under its own lowest Ti_Hf–Y_Hf(0), at this charge or another, in which the host had rearranged further or another defect had formed. That state wasn't taken as a start.", "HSE06": 0.61, "DD-r²SCAN": 1.0, "r²SCAN": -0.06}, {"member": "Sr_Hf–Y_Hf", "note": "Its own record has further notes. The search for starts, in HSE06 or r²SCAN, met a state well under its own lowest Sr_Hf–Y_Hf(+1), at this charge or another, in which the host had rearranged further or another defect had formed. That state wasn't taken as a start. The search for starts, in HSE06 or r²SCAN, met a state well under its own lowest Sr_Hf–Y_Hf(0), at this charge or another, in which the host had rearranged further or another defect had formed. That state wasn't taken as a start.", "HSE06": 0.67, "DD-r²SCAN": 1.03, "HISS": 1.08, "r²SCAN": 0.07}, {"member": "Y_Hf–Y_Hf", "note": "Its own record has further notes. It's outside the gap in r²SCAN.", "HSE06": 0.49, "DD-r²SCAN": 0.86, "HISS": 0.96}, {"member": "La_Hf–Y_Hf", "note": "Its own record has further notes. The search for starts, in HSE06 or r²SCAN, met a state well under its own lowest La_Hf–Y_Hf(+1), at this charge or another, in which the host had rearranged further or another defect had formed. That state wasn't taken as a start.", "HSE06": 0.63, "HISS": 1.07, "r²SCAN": 0.01}, {"member": "La_Zr–Y_Hf", "note": "Its own record has further notes.", "HSE06": 0.67, "HISS": 1.05, "r²SCAN": 0.07}, {"member": "Ta_Hf–Y_Hf", "note": "Its own record has further notes. It's outside the gap in r²SCAN. The search for starts, in HSE06 or r²SCAN, met a state well under its own lowest Ta_Hf–Y_Hf(+1), at this charge or another, in which the host had rearranged further or another defect had formed. That state wasn't taken as a start.", "HSE06": 0.47, "DD-r²SCAN": 0.83, "r²SCAN": -0.09}, {"member": "W_Hf–Y_Hf", "HSE06": 3.26, "DD-r²SCAN": 3.53, "HISS": 3.61, "r²SCAN": 2.63}]}, {"quantity": "the mean of the two charges' relaxation energies, in eV", "methods_and_checks": ["DFT, in supercells of 120 to 224 sites, with the screened hybrid HSE06, r²SCAN with 1/ε∞ of exact exchange (DD-r²SCAN), the middle-range hybrid HISS and plain r²SCAN. Each has its own band edges and its own curves, along the line between the two charges' minima. A small v is a vacancy. These missed their lab check: 20 in HSE06, mostly in GaN, were too large by 0.17 eV on average (53% of their mean), as an offset and not a factor, though changes within a host were good to 28%."], "members": [{"member": "Y_Hf", "note": "Its own record has further notes. HSE06's, DD-r²SCAN's and r²SCAN's rest on an extended curve.", "HSE06": 1.17, "DD-r²SCAN": 1.23, "HISS": 1.35}, {"member": "Y_Hf–v_O", "note": "It lies on site 2 of O's 4 kinds (2 Hf and 1 Zr at a mean 2.11 Å in the crystal).", "HSE06": 1.14, "DD-r²SCAN": 1.18, "HISS": 1.23, "r²SCAN": 1.07}, {"member": "Y_Hf–H_i", "note": "Its own record has further notes. HSE06's, DD-r²SCAN's and r²SCAN's rest on an extended curve.", "HSE06": 1.22, "DD-r²SCAN": 1.27, "HISS": 1.39}, {"member": "C_O–Y_Hf", "note": "It lies on site 1 of O's 4 kinds (1 Hf and 2 Zr at a mean 2.11 Å in the crystal). 0 is never the stable charge. Its own record has further notes. In C_O–Y_Hf(+1), C has left its site. HSE06's, DD-r²SCAN's, HISS's and r²SCAN's rest on an extended curve.", "HSE06": 2.45, "DD-r²SCAN": 2.57, "HISS": 2.69, "r²SCAN": 2.3}, {"member": "N_O–Y_Hf", "note": "It lies on site 1 of O's 4 kinds (1 Hf and 2 Zr at a mean 2.11 Å in the crystal).", "HSE06": 1.27, "DD-r²SCAN": 1.31, "HISS": 1.37, "r²SCAN": 1.16}, {"member": "F_O–Y_Hf", "note": "It lies on site 2 of O's 4 kinds (2 Hf and 1 Zr at a mean 2.11 Å in the crystal). Its own record has further notes. HSE06's, DD-r²SCAN's, HISS's and r²SCAN's rest on an extended curve.", "HSE06": 1.21, "DD-r²SCAN": 1.26, "HISS": 1.41}, {"member": "Mg_Hf–Y_Hf", "note": "Its own record has further notes. HSE06's, DD-r²SCAN's, HISS's and r²SCAN's rest on an extended curve.", "DD-r²SCAN": 1.61, "HISS": 1.76}, {"member": "Al_Zr–Y_Hf", "note": "Its own record has further notes. HSE06's, DD-r²SCAN's and r²SCAN's rest on an extended curve.", "HSE06": 1.17, "DD-r²SCAN": 1.24, "HISS": 1.36}, {"member": "Ti_Hf–Y_Hf", "note": "Its own record has further notes. HSE06's, DD-r²SCAN's and r²SCAN's rest on an extended curve.", "HSE06": 1.23, "DD-r²SCAN": 1.34, "HISS": 1.48, "r²SCAN": 0.96}, {"member": "Sr_Hf–Y_Hf", "note": "Its own record has further notes. HSE06's, DD-r²SCAN's and r²SCAN's rest on an extended curve.", "DD-r²SCAN": 1.37, "HISS": 1.42}, {"member": "Y_Hf–Y_Hf", "note": "Its own record has further notes. HSE06's, DD-r²SCAN's and r²SCAN's rest on an extended curve.", "HSE06": 1.28, "DD-r²SCAN": 1.23, "HISS": 1.35}, {"member": "La_Hf–Y_Hf", "note": "Its own record has further notes. HSE06's, DD-r²SCAN's and r²SCAN's rest on an extended curve.", "HSE06": 1.3, "HISS": 1.42}, {"member": "La_Zr–Y_Hf", "note": "Its own record has further notes. HSE06's, DD-r²SCAN's, HISS's and r²SCAN's rest on an extended curve.", "HSE06": 1.3, "DD-r²SCAN": 1.34}, {"member": "Ta_Hf–Y_Hf", "note": "Its own record has further notes. HSE06's, DD-r²SCAN's and r²SCAN's rest on an extended curve.", "HSE06": 1.25, "DD-r²SCAN": 1.28}, {"member": "W_Hf–Y_Hf", "HSE06": 0.96, "HISS": 1.05, "r²SCAN": 0.86}]}, {"quantity": "the classical barrier to capturing an electron, in eV, where the level is in the gap and the curves give one under 2.5", "methods_and_checks": ["DFT, in supercells of 120 to 224 sites, with the screened hybrid HSE06, r²SCAN with 1/ε∞ of exact exchange (DD-r²SCAN), the middle-range hybrid HISS and plain r²SCAN. Each has its own band edges and its own curves, along the line between the two charges' minima. A small v is a vacancy. These missed their lab check: half of 16 in HSE06 were 0.12 to 2.3 eV where the measured activation energy is under 0.09, so a high one doesn't show that the real capture is slow."], "members": [{"member": "Y_Hf", "note": "Its own record has further notes. HSE06's rests on an extended curve."}, {"member": "Y_Hf–v_O", "note": "It lies on site 2 of O's 4 kinds (2 Hf and 1 Zr at a mean 2.11 Å in the crystal). r²SCAN's rests on an extended curve.", "HSE06": 0.09, "r²SCAN": 0.03}, {"member": "Y_Hf–H_i", "note": "Its own record has further notes."}, {"member": "C_O–Y_Hf", "note": "It lies on site 1 of O's 4 kinds (1 Hf and 2 Zr at a mean 2.11 Å in the crystal). 0 is never the stable charge. Its own record has further notes. In C_O–Y_Hf(+1), C has left its site. HSE06's, DD-r²SCAN's, HISS's and r²SCAN's rest on an extended curve.", "DD-r²SCAN": 0.04}, {"member": "N_O–Y_Hf", "note": "It lies on site 1 of O's 4 kinds (1 Hf and 2 Zr at a mean 2.11 Å in the crystal)."}, {"member": "F_O–Y_Hf", "note": "It lies on site 2 of O's 4 kinds (2 Hf and 1 Zr at a mean 2.11 Å in the crystal). Its own record has further notes."}, {"member": "Mg_Hf–Y_Hf", "note": "Its own record has further notes. HSE06's is over 2.5. DD-r²SCAN's and HISS's rest on an extended curve."}, {"member": "Al_Zr–Y_Hf", "note": "Its own record has further notes."}, {"member": "Ti_Hf–Y_Hf", "note": "Its own record has further notes. HSE06's is over 2.5."}, {"member": "Sr_Hf–Y_Hf", "note": "Its own record has further notes. HSE06's, DD-r²SCAN's and HISS's rest on an extended curve."}, {"member": "Y_Hf–Y_Hf", "note": "Its own record has further notes."}, {"member": "La_Hf–Y_Hf", "note": "Its own record has further notes."}, {"member": "La_Zr–Y_Hf", "note": "Its own record has further notes."}, {"member": "Ta_Hf–Y_Hf", "note": "Its own record has further notes. HSE06's rests on an extended curve."}, {"member": "W_Hf–Y_Hf", "note": "HSE06's, DD-r²SCAN's, HISS's and r²SCAN's rest on an extended curve."}]}, {"quantity": "the classical barrier to capturing a hole, in eV, where the level is in the gap and the curves give one under 2.5", "methods_and_checks": ["DFT, in supercells of 120 to 224 sites, with the screened hybrid HSE06, r²SCAN with 1/ε∞ of exact exchange (DD-r²SCAN), the middle-range hybrid HISS and plain r²SCAN. Each has its own band edges and its own curves, along the line between the two charges' minima. A small v is a vacancy. These missed their lab check: half of 16 in HSE06 were 0.12 to 2.3 eV where the measured activation energy is under 0.09, so a high one doesn't show that the real capture is slow."], "members": [{"member": "Y_Hf", "note": "Its own record has further notes. HSE06's, DD-r²SCAN's and HISS's rest on an extended curve.", "HSE06": 0.07, "DD-r²SCAN": 0.01, "HISS": 0.03}, {"member": "Y_Hf–v_O", "note": "It lies on site 2 of O's 4 kinds (2 Hf and 1 Zr at a mean 2.11 Å in the crystal)."}, {"member": "Y_Hf–H_i", "note": "Its own record has further notes. DD-r²SCAN's and HISS's rest on an extended curve.", "DD-r²SCAN": 0.03, "HISS": 0.04}, {"member": "C_O–Y_Hf", "note": "It lies on site 1 of O's 4 kinds (1 Hf and 2 Zr at a mean 2.11 Å in the crystal). 0 is never the stable charge. Its own record has further notes. In C_O–Y_Hf(+1), C has left its site. HSE06's is not found, as the level stops moving."}, {"member": "N_O–Y_Hf", "note": "It lies on site 1 of O's 4 kinds (1 Hf and 2 Zr at a mean 2.11 Å in the crystal). DD-r²SCAN's rests on an extended curve.", "r²SCAN": 0.0}, {"member": "F_O–Y_Hf", "note": "It lies on site 2 of O's 4 kinds (2 Hf and 1 Zr at a mean 2.11 Å in the crystal). Its own record has further notes. DD-r²SCAN's and HISS's rest on an extended curve.", "DD-r²SCAN": 0.03, "HISS": 0.04}, {"member": "Mg_Hf–Y_Hf", "note": "Its own record has further notes. HSE06's and DD-r²SCAN's rest on an extended curve.", "DD-r²SCAN": 0.06, "HISS": 0.06}, {"member": "Al_Zr–Y_Hf", "note": "Its own record has further notes. HSE06's, DD-r²SCAN's and HISS's rest on an extended curve.", "HSE06": 0.06, "DD-r²SCAN": 0.01, "HISS": 0.02}, {"member": "Ti_Hf–Y_Hf", "note": "Its own record has further notes. HSE06's and DD-r²SCAN's rest on an extended curve.", "HSE06": 0.08, "DD-r²SCAN": 0.02, "HISS": 0.03}, {"member": "Sr_Hf–Y_Hf", "note": "Its own record has further notes. HSE06's, DD-r²SCAN's and r²SCAN's rest on an extended curve.", "HSE06": 0.06, "DD-r²SCAN": 0.01, "HISS": 0.01}, {"member": "Y_Hf–Y_Hf", "note": "Its own record has further notes. HSE06's and DD-r²SCAN's rest on an extended curve.", "HSE06": 0.09, "DD-r²SCAN": 0.02, "HISS": 0.03}, {"member": "La_Hf–Y_Hf", "note": "Its own record has further notes. HSE06's, DD-r²SCAN's and r²SCAN's rest on an extended curve.", "HSE06": 0.06, "DD-r²SCAN": 0.01, "HISS": 0.02}, {"member": "La_Zr–Y_Hf", "note": "Its own record has further notes. HSE06's, DD-r²SCAN's, HISS's and r²SCAN's rest on an extended curve.", "HSE06": 0.05, "DD-r²SCAN": 0.01, "HISS": 0.02}, {"member": "Ta_Hf–Y_Hf", "note": "Its own record has further notes. HSE06's, DD-r²SCAN's and HISS's rest on an extended curve.", "DD-r²SCAN": 0.03, "HISS": 0.03}, {"member": "W_Hf–Y_Hf"}]}]}